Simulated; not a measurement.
{"formula": "RuPdIn2", "space_group": "P4/mmm", "property": "Mössbauer parameters", "of": {"nucleus": "99Ru"}, "method": {"name": "r²SCAN", "program": "dft", "known_error": "In our tests its isomer shifts missed 11 measured ones by 0.06 mm/s on average, of a range of 1.9."}, "notes": ["The parameters are for atoms at rest. Velocities are for the γ ray of 89.4 keV. The coupling is eQVzz, for the excited level's tabulated quadrupole moment Q of +231 mb (Stone, IAEA, INDC(NDS)-0833, 2021).", "The isomer shift is against Ru metal, from the density at the nucleus by a straight line that is fitted to the measured shifts of 11 sites. Four of those are complex ions, which we calculated in salts of our own choice. We haven't compared this nucleus's calculated couplings with measured ones.", "Spin–orbit coupling is left out, which can move the gradients at and beside In. In our tests it moved some heavy elements' by next to nothing, and Bi's in Bi₂Se₃ by over half."], "structure": {"cell": {"a": 3.262, "c": 6.338}, "sites": [["Ru", "1a", 0, 0, 0], ["Pd", "1b", 0, 0, 0.5], ["In", "2h", 0.5, 0.5, 0.242]], "relaxed_in": "r²SCAN", "starting_structure": "a calculated one from the Alexandria database"}, "values": {"sites": {"Ru": {"isomer_shift_mm_per_s": -0.81, "quadrupole_coupling_mm_per_s": 0.16, "Vzz_1e21_V_per_m2": 2.06, "asymmetry": 0, "Vzz_axis": "along c"}}}, "ground_state": {"method": "r²SCAN", "program": "dft", "energy_above_hull_meV_per_atom": 68, "magnetic_order": "none"}, "notes_on_the_results": {"notes": ["By Löwdin's projections, Ru's d orbitals hold 7.66 electrons, and dxy + dx²−y² − (dxz + dyz)/2 − dz² is −0.05, with z along the axis of Vzz. These counts move charge from anions to cations, so they compare only between sites with like neighbours, and to about 0.03 electron. A positive imbalance makes Vzz more positive, but uneven p orbitals, which aren't counted, often outweigh it."]}, "run_times": {"this_property": ["r²SCAN single point with electric field gradients (4 atoms, 14,976 k-points): 30 s on 16 vCPUs (Intel Xeon).", "r²SCAN single point with electric field gradients (4 atoms, 5,776 k-points): 38 s on 4 vCPUs (Intel Xeon).", "r²SCAN single point (4 atoms, 3,150 k-points): 35 s on 4 vCPUs (Intel Xeon).", "Together these used 13 vCPU-minutes."]}}